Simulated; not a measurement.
{"formula": "K2Mg3Cl8", "space_group": "C2/m", "property": "orbital make-up of the electronic states", "method": {"name": "r²SCAN+rVV10, with Löwdin's projections of the states", "program": "our DFT code", "known_error": "In our tests on 61 crystals, our DFT code and VASP agreed within 0.05 eV on a centre and 1 point on a share nine times in ten, but another choice of orbitals often changes a share by 10 to 60% of itself, and typically moves a centre by 0.1 eV, or by 0.3 for an early metal's d and 0.7 for a metal's p."}, "notes": ["Our DFT code projects the states on free atoms' orbitals, made orthogonal by Löwdin's method, and our own script averages over energy, so counts and shares are approximate.", "A shell's centre is the mean energy of the middle 80% of its filled states, over all its element's atoms, and its marks are the means around their 10% and 90% points. Its count includes its share of the bonds, so a formally empty shell has one too.", "Energies are from the valence-band top, and states are counted down to −17 eV. A shell may have gaps between its marks, so its centre is a mean and needn't be a level. Weight in a distant band can pull a mark far out, and the centre too.", "The shares of the highest filled and the lowest empty state are means over any states that are degenerate with them. Those within 0.3 eV can differ, since a flatter band nearby can outweigh that state.", "The remaining notes are on the crystal's structure and ground state.", "The gap of a halide in r²SCAN+rVV10 is typically 25 to 35% too narrow, by our tests."], "caution": "Some of these results are doubtful; see the notes after them.", "structure": {"cell": {"a": 14.832, "b": 7.453, "c": 6.423, "beta": 107.76}, "sites": [["K", "4i", 0.2633, 0, 0.8323], ["Mg", "2a", 0, 0, 0], ["Mg", "4h", 0, 0.2611, 0.5], ["Cl", "4i", 0.0972, 0, 0.3998], ["Cl", "4i", 0.3939, 0, 0.5506], ["Cl", "8j", 0.0963, 0.2321, 0.8908]], "relaxed_in": "r²SCAN+rVV10", "starting_structure": "a calculated one from the Open Quantum Materials Database"}, "values": {"filled_shells": {"K 3p": {"electrons_per_atom": 6.0, "centre_eV": -11.08, "lower_mark_eV": -11.1, "upper_mark_eV": -11.0}, "Cl 3p": {"electrons_per_atom": 5.8, "centre_eV": -1.28, "lower_mark_eV": -2.7, "upper_mark_eV": -0.3}}, "shares_within_0.3_eV_of_the_valence_band_top_percent": {"Cl 3p": 99, "the rest": 1}, "shares_within_0.3_eV_of_the_conduction_band_bottom_percent": {"Cl 3p": 3, "the rest": 97}, "shares_of_the_highest_filled_state_percent": {"Cl 3p": 99, "the rest": 1}, "shares_of_the_lowest_empty_state_percent": {"Cl 3p": 1, "the rest": 99}}, "ground_state": {"method": "r²SCAN+rVV10", "program": "our DFT code", "energy_above_hull_meV_per_atom": 23, "magnetic_order": "none"}, "notes_on_the_results": {"notes": ["The highest energy at which K 3p holds most of the states is −10.92 eV, and the next band begins 7.65 eV above that.", "The rest of the states lies in shells that aren't named, such as most elements' outer s, or in no orbital, as between the atoms. At the conduction-band bottom it is so large that the named shells are a poor description. Most metals' empty p shells aren't projected on, so their neighbours' counts and shares take in part of that weight."]}, "run_times": {"this_property": ["Our DFT code, r²SCAN+rVV10 single point with density of states (13 atoms, 4×4×4 k-mesh, 9×9×9 k-mesh for the density of states): 58 s on 16 vCPUs (Intel Xeon)."]}}